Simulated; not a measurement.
{"formula": "Ca5Ta4O15", "space_group": "P-3c1", "property": "large polarons", "method": {"name": "r²SCAN, by Fröhlich's model and Feynman's solution of it, from the band masses, the Born charges and the vibrations at Γ", "program": "dft", "known_error": "In our tests on six simple semiconductors and halides, the electrons' coupling lay within 20% of the value that follows from measurements in five (listed by Devreese, arXiv:cond-mat/0004497) and was half of it in CuCl (whose measured phonon we took from memory), and holes, edges of d or f bands and compounds of Pb, Bi or Po weren't tested."}, "notes": ["Spin–orbit coupling is left out. Where an edge is made of the levels of Ta, other than s levels, it can change that carrier's mass severalfold, and the other values change with the mass.", "Masses are in electron masses, at the polar phonons' energy from each band edge, and α is the Fröhlich coupling. The model leaves out short-range forces, which can trap a carrier whatever its α.", "Here k is in the reciprocal vectors of the cell that is given.", "The remaining notes are on the crystal's structure and ground state.", "In a wide-gap oxide of Ti, V, Nb, Ta, Mo or W, the gap in r²SCAN is typically 0 to 15% below the measured edge of absorption, by our tests."], "caution": "The crystal's structure or ground state is in some doubt; see the notes after the results.", "structure": {"cell": {"a": 5.506, "c": 22.698}, "sites": [["Ca", "2a", 0, 0, 0.25], ["Ca", "4d", "1/3", "2/3", 0.0194], ["Ca", "4d", "1/3", "2/3", 0.3671], ["Ta", "4c", 0, 0, 0.0927], ["Ta", "4d", "1/3", "2/3", 0.198], ["O", "6f", 0.4251, 0, 0.25], ["O", "12g", 0.0657, 0.3339, 0.444], ["O", "12g", 0.0823, 0.3248, 0.6549]], "relaxed_in": "r²SCAN", "starting_structure": "a guess, made by putting other elements into another crystal's structure, and relaxing or resizing it with learned potentials"}, "values": {"electron_frohlich_coupling": 3.43, "electron_polaron_binding_meV": 256, "electron_polaron_mass_m_e": 3.9, "hole_frohlich_coupling": null, "hole_polaron_binding_meV": null, "hole_polaron_mass_m_e": null, "mean_longitudinal_polar_phonon_meV": 71}, "ground_state": {"method": "r²SCAN", "program": "dft", "energy_above_hull_meV_per_atom": 3, "magnetic_order": "none"}, "notes_on_the_results": {"notes": ["ε∞ is 4.27 and ε₀ is 33.9, and 1/ε∞ − 1/ε₀, as a mean over directions, is 0.204. The longitudinal polar modes that screen most lie between 48 and 98 meV.", "Electrons, at Γ: the conductivity mass is 1.7, and α uses ⟨√m⟩² = 1.4. Summed over the polar modes, α is 3.43, and with a mean phonon of 71 meV the length √(ħ/2mω) is 6.2 Å. The polaron is bound by 256 meV, and its mass is 3.9. With the band's anisotropy, the coupling adds to the polaron's mass, to first order, as α = 3.88 would in a round band. By direction and band, the masses run from about 0.88 to 3.7 or more, so one mass stands for them only roughly. The band is no ellipsoid, and by a rough estimate its warping could change the polaron's mass by a tenth to a fifth.", "Holes, at a point near k = (0, 0.44, 0.39): the conductivity mass is 11, and α uses ⟨√m⟩² = 8.9, over 2 bands. Summed over the polar modes, α is 8.68, and with a mean phonon of 71 meV the length √(ħ/2mω) is 2.4 Å. The polaron is bound by 776 meV, and its mass is 570. The bands' mixing, which is left out, would make the polaron heavier. By direction and band, the masses run from about 2.9 to 26 or more, so one mass stands for them only roughly. The polaron's binding and mass are unsure, since so strongly coupled a carrier may well trap itself and hop, which a large polaron's model doesn't describe. The conductivity mass and the polaron's mass are unsure, since they depend on how the band is interpolated and averaged between the calculated directions. None of these numbers for the holes counts as a value, since in some directions their band turns back short of the energy at which its mass is fitted, so that the fitted masses jump from one direction to the next.", "Each band within 0.12 eV of an edge is calculated out to 0.4 Å⁻¹ from it, and interpolated smoothly between the calculated directions. The conductivity mass is from the carriers' mean squared speed in those bands, by Boltzmann's weights. Their kT is set to two fifths of the phonons' energy, so that a parabolic band's current would be carried at that energy.", "For the coupling and the range of masses, a band is taken as a parabola in each direction, which understates α and the polaron's mass where it flattens further out. Where it doesn't reach the phonons' energy, the parabola is fitted where it comes nearest to that, and is rough. In the coupling, a split-off band counts by its Boltzmann factor at 300 K, or is left out if it's over 0.04 eV away and flat in some direction. A polaron's mass is the conductivity mass times the factor that Feynman's whole solution gives for the ellipsoid that best fits its band.", "The remaining notes are on the crystal's structure and ground state.", "Learned potentials relaxed some other structures of this formula and put them higher, and DFT didn't calculate them, so one may still be lower."]}, "run_times": {"this_property": ["r²SCAN DFPT Γ-point phonons, permittivity and Born charges with their ground state (48 atoms, 16 k-points, further k-points of its own for the field's response): 3.3 min on 16 vCPUs (AMD EPYC).", "r²SCAN single point with band energies, 2 runs (48 atoms, 16 k-points): 19 s (bands at 56 k-points) and 61 s (bands at 197 k-points) on 16 vCPUs (AMD EPYC).", "r²SCAN single point with band energies (48 atoms, 16 k-points, bands at 1 k-point): 21 s on 4 vCPUs (AMD EPYC).", "Together these used 76 vCPU-minutes."]}}